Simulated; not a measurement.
{"formula": "SrMn4O8", "space_group": "R-3m", "property": "band gap", "method": {"name": "HSE06, without phonons or spin–orbit coupling", "program": "dft", "known_error": "In our tests on 44 magnetic insulators of 3d metals, HSE06 missed the measured gap, mostly an edge of absorption, by 0.7 eV on average, and was usually too wide."}, "notes": ["The least direct gap is taken within one spin.", "HSE06 can hold up moments and open a false gap in a compound that is really a metal, as many with one d electron or a mixed valence are.", "Coordinates of k are in the reciprocal axes of the conventional cell.", "The remaining notes are on the crystal's structure and ground state.", "r²SCAN+U can choose the wrong magnetic order, or give one to a crystal that really has none."], "caution": "The crystal's structure or ground state is in some doubt; see the notes after the results.", "values": {"band_gap_eV": 0.65, "gap_type": "between opposite spins", "valence_top_at": "zone-boundary point k = (0.5, 0, 0.5)", "conduction_bottom_at": "zone-boundary point k = (0, 0.5, 1)", "least_direct_gap_eV": 1.43, "least_direct_gap_at": "zone-boundary point k = (0.5, 0, 0.5)", "sizes_of_the_largest_moments_within_atomic_spheres_μB": {"Mn": 4.1}}, "structure": {"cell": {"a": 5.856, "c": 18.001}, "sites": [["Sr", "3a", 0, 0, 0], ["Mn", "3b", 0, 0, 0.5], ["Mn", "9d", 0.5, 0, 0.5], ["O", "6c", 0, 0, 0.2214], ["O", "18h", 0.1528, 0.8472, 0.1107]], "relaxed_in": "r²SCAN+U (U = 1.7 eV on Mn)", "starting_structure": "a calculated one from the Alexandria database"}, "ground_state": {"method": "r²SCAN+U", "program": "dft", "energy_above_hull_meV_per_atom": 74, "band_gap_eV": 0.0, "magnetic_order": "ferrimagnetic", "kind_of_order_is_decided_in_this_method": false}, "notes_on_the_results": {"notes": ["The valence top is in the minority spin, and the conduction bottom in the other.", "The structure was relaxed as a metal's, since r²SCAN+U leaves it no gap.", "The remaining notes are on the crystal's structure and ground state.", "Another structure of this formula, one from Alexandria in space group C2/m, lies 46 meV per atom below the crystal.", "The magnetic order is undecided, since the lowest states are too close to rank with confidence.", "The crystal comes out as a metal with its U, which suits insulators: a U favours moments, and an order of charges or orbitals that would open a gap can be missed."]}, "run_times": {"this_property": ["HSE06 single point with band energies, 3 runs (13 atoms, 108 k-points, spin-polarised): from 78 s (bands at 5 k-points) to 1.9 min (bands at 3 k-points) on 16 vCPUs (Intel Xeon), summing to 5.1 min.", "PBEsol+U single point, 6 runs (13 atoms, 16 k-points, spin-polarised): 10 to 50 s each on 4 vCPUs (Intel Xeon), summing to 1.9 min.", "PBEsol+U search for the lowest filling of the orbitals (13 atoms, 16 k-points, spin-polarised, light settings): 40 s on 4 vCPUs (Intel Xeon).", "Together these used 92 vCPU-minutes."]}}